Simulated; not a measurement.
{"formula": "BaCo2Ge2", "space_group": "Fddd", "property": "plasma frequency and Fermi velocity", "method": {"name": "r²SCAN", "program": "The DFT code and BoltzTraP2 26.3.1", "known_error": "In our tests on 28 metals, its plasma frequencies missed the measured ones by 13% in the median and were mostly too high, most of all in the magnets Fe and FeSn, at 1.7 and 2.6 times the measured."}, "notes": ["BoltzTraP2 interpolated the bands from 815 irreducible k-points. The sums over the Fermi surface are at 300 K, without spin–orbit coupling. The plasma frequency is Drude's, unscreened. All electrons are taken to have one mean free path λ, which isn't calculated. Correlations that make electrons heavier are left out.", "These are the figures of the magnetic order that is given, and can change much with that order.", "The remaining notes are on the crystal's structure and ground state.", "r²SCAN puts the magnetic metals Cr, Fe and Co too low in energy beside many of their compounds, so one that has been made can seem unstable, most of all where that element is among its competing phases.", "r²SCAN can give a metal moments that are too large, or that the real one lacks, and can choose the wrong order."], "values": {"plasma_frequency_eV": 2.66, "rms_fermi_velocity_1e5_m_per_s": 3.41, "resistivity_times_mean_free_path_1e-16_ohm_m2": 25.2, "lowest_plasma_frequency_eV": 1.87, "highest_plasma_frequency_eV": 3.27, "resistivity_times_mean_free_path_along_best_axis_1e-16_ohm_m2": 17.5, "resistivity_times_mean_free_path_along_worst_axis_1e-16_ohm_m2": 46.3}, "structure": {"origin_choice": 2, "cell": {"a": 6.388, "b": 10.47, "c": 11.808}, "sites": [["Ba", "8a", 0.125, 0.125, 0.125], ["Co", "16g", 0.125, 0.125, 0.5038], ["Ge", "16f", 0.125, 0.4486, 0.125]], "relaxed_in": "r²SCAN", "starting_structure": "a calculated one from the Alexandria database"}, "ground_state": {"method": "r²SCAN", "program": "dft", "energy_above_hull_meV_per_atom": 93, "magnetic_order": "antiferromagnetic"}, "notes_on_the_results": {"notes": ["The plasma frequency is 3.27 eV along a, 2.67 along b and 1.87 along c, with a root mean square of 2.66. On their own k-mesh, these sums have 0.46 states per eV and atom at the Fermi level.", "The resistivity times λ is 17.5 × 10⁻¹⁶ Ω m² along a, 25.0 along b and 46.3 along c, with a harmonic mean of 25.2.", "The remaining notes are on the crystal's structure and ground state.", "Another structure of this formula, one from the Materials Project in space group I4/mmm, lies 40 meV per atom below the crystal."]}, "run_times": {"this_property": ["r²SCAN single point with band energies, 6 runs (10 atoms, 8×8×8 k-mesh, spin-polarised): from 32 s (bands at 124 k-points) to 2.3 min (bands at 408 k-points) on 16 vCPUs, summing to 6.2 min.", "BoltzTraP2, band interpolation and Boltzmann transport, 3 runs (10 atoms, 12 bands): from 4 s (124 irreducible k-points) to 8 s (815 irreducible k-points) on 4 vCPUs (AMD EPYC), summing to 17 s.", "Together these used 1.7 vCPU-hours."]}}